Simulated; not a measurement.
{"formula": "V2Mo3Cr", "space_group": "Cmmm", "property": "optical response and colour of a metal", "method": {"name": "r²SCAN", "program": "dft", "known_error": "In our tests on 21 metals, its reflectance near 633 nm missed the measured one by 4 percentage points in the median, but by 19 to 28 in copper, TiN and AuAl₂, and in an earlier test by 38 in VN."}, "notes": ["The spectrum is that of independent particles, without local fields or spin–orbit coupling. The free electrons' damping isn't calculated, but taken as 0.1 eV. The transitions between bands are smeared by 0.1 eV, and their lifetimes, which would smooth peaks and dips, are left out.", "A reflectance is a flat surface's at normal incidence, and the colour is that of its mirror reflection in daylight. They and ε are means over polarisations. The film is free-standing and has that mean ε, and the sunlight is AM1.5G. The sphere is far smaller than the wavelength, and a value for a range is a mean over photon energy. The dip is the lowest clear local minimum from 390 to 750 nm, and its place is only rough.", "The lowest plasmon is taken as the first energy at which ε₁ rises through zero with an ε₂ under 2, or under 5 if that zero is sharp. The strongest peak of energy loss can lie far higher. Over 8 eV ε₁ often grazes zero, so the plasmon can be many eV wide, and another zero could have counted. Its energy hasn't been tested against measurement.", "The remaining notes are on the crystal's structure and ground state.", "r²SCAN puts the magnetic metals Cr, Fe and Co too low in energy beside many of their compounds, so one that has been made can seem unstable, most of all where that element is among its competing phases."], "values": {"unscreened_plasma_energy_of_free_electrons_eV": 6.96, "least_unscreened_plasma_energy_over_polarisations_eV": 6.8, "polarisation_of_plasmon_and_onset": "none, as they are those of the mean ε", "lowest_plasmon_eV": 11.16, "interband_onset_eV": null, "reflectance_percent": {"450 nm": 58, "550 nm": 61, "633 nm": 61, "650 nm": 61}, "permittivity_at_633_nm": {"ε1": -0.74, "ε2": 32}, "dip_in_reflectance": {"wavelength_nm": 420, "reflectance_percent": 57}, "interband_ε2": {"0.5 eV": 39, "0.75 eV": 38, "1 eV": 40, "1.25 eV": 40, "1.5 eV": 33, "2 eV": 31, "3 eV": 26, "5 eV": 15}, "plasmonic_quality_−ε1/ε2_at_633_nm": 0.02, "colour_CIELAB": {"L*": 82, "a*": 0, "b*": 3, "C*": 3}, "sunlight_absorbed_by_an_opaque_piece_percent": 34, "daylight_through_a_10_nm_film_percent": 14, "width_of_hyperbolic_range_eV": 0.0, "absorption_of_a_small_sphere_in_water_um2_per_um3": {"400 to 700 nm": 9.3, "700 to 1350 nm": 3.8}, "mean_interband_ε2_from_800_to_2500_nm": 38}, "structure": {"cell": {"a": 4.299, "b": 12.893, "c": 6.082}, "sites": [["V", "2a", 0, 0, 0], ["V", "2d", 0, 0, 0.5], ["V", "4i", 0, 0.3329, 0], ["Mo", "4l", 0, 0.5, 0.2523], ["Mo", "8n", 0, 0.1678, 0.2533], ["Cr", "4j", 0, 0.3334, 0.5]], "relaxed_in": "r²SCAN", "starting_structure": "a calculated one from the Alexandria database"}, "ground_state": {"method": "r²SCAN", "program": "dft", "energy_above_hull_meV_per_atom": 74, "magnetic_order": "none"}, "notes_on_the_results": {"notes": ["The free electrons' plasma energy is 6.96 eV (6.9 along a, 6.8 along b and 7.2 along c). The mean ε₁ first rises through zero at 2.63 eV, but with an ε₂ of 26 that is too damped to count as a plasmon. The lowest zero that is sharp, or has little loss, is the plasmon at 11.16 eV.", "Up to 8 eV, the mean ε₂ of the transitions between bands has a local peak of 4.7 at 7.4 eV. It is already over 1 at 0.3 eV, the lowest energy that is looked at, so no onset is given. A clear window, in which it stays under 1 just above the plasmon, is looked for only where the plasmon lies under 5 eV.", "At 633 nm, by axis, ε is −1.9 + 32i along a, −0.61 + 32i along b and 0.26 + 32i along c.", "The absorption of a small sphere of it in water has no strong, clear peak between 0.5 and 5 eV, but rises to 22 μm² per μm³ by 5 eV. The sphere's plasmon needs ε₁ near −3.5 and a small ε₂.", "From 1.84 eV to 2.01 eV, ε₁ is negative for one polarisation and positive for another, and that is the widest of several such stretches. But to count as hyperbolic it has to be larger in size than ε₂ in both, and no such range is 0.05 eV wide. Within that stretch it comes nearest at 1.92 eV, where ε is −1.6 + 32i along a, −0.42 + 32i along b and 0.32 + 32i along c."]}, "run_times": {"this_property": ["r²SCAN single point with independent-particle optics (12 atoms, 360 k-points, 180-point k-mesh for the optics, 197 bands, k·p interpolation between the k-points): 2.6 min on 4 vCPUs (AMD EPYC)."]}}